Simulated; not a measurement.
{"formula": "Ba2LuTaO6", "space_group": "Fm-3m", "property": "lattice thermal conductivity", "of": {"temperature_K": 600}, "method": {"name": "the phonons' Boltzmann equation by relaxation times, with three-phonon and isotope scattering, and wave-like tunnelling between branches, on forces from r²SCAN", "program": "The DFT code and phono3py 4.13, with our own scripts for the force constants", "known_error": "In our tests near 300 K, some in PBEsol, crystals that were too anharmonic for this method or had imaginary modes came out at 0.3 to 4 times the measured value."}, "notes": ["The crystal is taken as perfectly ordered, and any mixing of its elements on one kind of site, as in a solid solution, would usually lower the conductivity, and greatly if their masses differ widely.", "The values leave out spin–orbit coupling.", "The remaining notes are on the crystal's structure and ground state.", "In a wide-gap oxide of Ti, V, Nb, Ta, Mo or W, the gap in r²SCAN is typically 0 to 15% below the measured edge of absorption, by our tests.", "With spin–orbit coupling a gap in r²SCAN is usually too narrow, so it needn't be nearer the real one than the gap without."], "caution": "Some of these results are doubtful; see the notes after them.", "structure": {"cell": {"a": 8.385}, "sites": [["Ba", "8c", 0.25, 0.25, 0.25], ["Lu", "4a", 0, 0, 0], ["Ta", "4b", 0.5, 0.5, 0.5], ["O", "24e", 0.2621, 0, 0]], "relaxed_in": "r²SCAN", "starting_structure": "a calculated one from the Materials Project"}, "values": {"conductivity_W_per_m_K": null}, "ground_state": {"method": "r²SCAN", "program": "dft", "energy_above_hull_meV_per_atom": 0, "magnetic_order": "none"}, "notes_on_the_results": {"notes": ["The conductivity isn't settled, since the fitted force constants give imaginary phonons, among them one of 20i cm⁻¹ at Γ, with 100% of its kinetic energy on O, so the crystal may be unstable at 0 K in this method, though the error from the fit or the k-points can be as large in a soft mode.", "With the imaginary modes simply left out, phono3py gives 2.6 W/(m K) at 600 K, as a mean over directions. That is by relaxation times and tunnelling, and without four-phonon scattering. It may be far off, and counts as no value. In our test in DFT, five real crystals with modes of up to 110i cm⁻¹ came out at 0.3 to 1.9 times their measured conductivities.", "Its harmonic spectrum, by frozen waves, leaves it unsettled whether any mode is imaginary. The lowest came out at 6i cm⁻¹ at Γ."]}, "run_times": {"this_property": ["Drawing of randomly displaced supercells: 1 s on 4 vCPUs (Intel Xeon).", "r²SCAN single point, 46 runs: from 9 s (30 atoms, 4 k-points) to 27 s (40 atoms, 2×2×2 k-mesh) on 4 vCPUs (AMD EPYC), summing to 15 min.", "r²SCAN single point, 10 runs (50 atoms): from 9 s to 21 s (both of those: 2×2×2 k-mesh) on 16 vCPUs (AMD EPYC), summing to 2.2 min.", "r²SCAN DFPT permittivity and Born charges with their ground state (10 atoms, 4×4×4 k-mesh, further k-points of its own for the field's response): 16 s on 4 vCPUs (AMD EPYC).", "phono3py, harmonic phonons, after a fit of force constants to given forces (10 atoms, 729 q-points): 10 s on 16 vCPUs (AMD EPYC).", "phono3py, phonon Boltzmann transport by relaxation times with three-phonon scattering, after a fit of force constants to given forces (10 atoms, 729 q-points): 22 s on 16 vCPUs (AMD EPYC).", "Together these used 1.7 vCPU-hours."]}}